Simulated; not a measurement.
{"formula": "MgCoMnO4", "space_group": "P2/m", "property": "orbital make-up of the electronic states", "method": {"name": "r²SCAN+U (U = 2.3 eV on Co and 1.7 eV on Mn), with Löwdin's projections of the states", "program": "our DFT code", "known_error": "In our tests on eleven compounds of Cr to Ni, VASP's U, which acts on other orbitals than our DFT code's, gave the d states 1 to 9 points more of the valence edge, in one made the lowest empty state another band's, and moved the d states' centre up by up to 0.4 eV and the anion's p down by up to 0.6 in the five where those were compared, while another choice of orbitals often changes a share by 10 to 60% of itself."}, "notes": ["Our DFT code projects the states on free atoms' orbitals, made orthogonal by Löwdin's method, and our own script averages over energy, so counts and shares are approximate.", "A shell's centre is the mean energy of the middle 80% of its filled states, over all its element's atoms, and its marks are the means around their 10% and 90% points. Its count includes its share of the bonds, so a formally empty shell has one too.", "What a shell has below the lowest energy that is counted, as in the 2s bands of N, O and F, is left out, so its count can be short.", "Energies are from the valence-band top, and states are counted down to −12 eV. A shell may have gaps between its marks, so its centre is a mean and needn't be a level. Weight in a distant band can pull a mark far out, and the centre too.", "The U lowers the filled states of the shell that it acts on and raises the empty ones, so these figures depend on its size.", "The shares of the highest filled and the lowest empty state are means over any states that are degenerate with them. Those within 0.3 eV can differ, since a flatter band nearby can outweigh that state.", "The rest of the states lies in shells that aren't named, such as most elements' outer s, or in no orbital, as between the atoms. Most metals' empty p shells aren't projected on, so their neighbours' counts and shares take in part of that weight.", "The remaining notes are on the crystal's structure and ground state.", "In our tests on oxides, the gap in r²SCAN with a U missed measured ones by 0.5 eV on average, and was about as often too wide as too narrow.", "r²SCAN+U can choose the wrong magnetic order, or give one to a crystal that really has none."], "caution": "The crystal's structure or ground state is in some doubt; see the notes after the results.", "structure": {"cell": {"a": 5.175, "b": 2.913, "c": 5.134, "beta": 108.88}, "sites": [["Mg", "1a", 0, 0, 0], ["Co", "1g", 0.5, 0, 0.5], ["Mn", "1f", 0, 0.5, 0.5], ["O", "2m", 0.2075, 0, 0.71], ["O", "2n", 0.2221, 0.5, 0.2692]], "relaxed_in": "r²SCAN+U (U = 2.3 eV on Co and 1.7 eV on Mn)", "starting_structure": "a calculated one from the Materials Project"}, "values": {"filled_shells": {"Co 3d": {"electrons_per_atom": 7.2, "centre_eV": -2.45, "lower_mark_eV": -5.2, "upper_mark_eV": -0.2}, "Mn 3d": {"electrons_per_atom": 4.8, "centre_eV": -4.19, "lower_mark_eV": -6.3, "upper_mark_eV": -1.7}, "O 2p": {"electrons_per_atom": 5.1, "centre_eV": -3.2, "lower_mark_eV": -5.5, "upper_mark_eV": -1.0}}, "shares_within_0.3_eV_of_the_valence_band_top_percent": {"Co 3d": 57, "O 2p": 40, "Mn 3d": 1, "the rest": 2}, "shares_within_0.3_eV_of_the_conduction_band_bottom_percent": {"Mn 3d": 49, "O 2p": 42, "Co 3d": 2, "the rest": 6}, "shares_of_the_highest_filled_state_percent": {"Co 3d": 71, "O 2p": 27, "Mn 3d": 1, "the rest": 1}, "shares_of_the_lowest_empty_state_percent": {"Mn 3d": 50, "O 2p": 40, "Co 3d": 3, "the rest": 7}}, "ground_state": {"method": "r²SCAN+U", "program": "our DFT code", "energy_above_hull_meV_per_atom": 30, "magnetic_order": "antiferromagnetic"}, "notes_on_the_results": {"notes": ["The remaining notes are on the crystal's structure and ground state.", "In rougher runs, whose k-points may differ, another magnetic order lies only 0.5 meV per Co or Mn atom above the one that is given, and has a gap in r²SCAN+U that is about 0.3 eV narrower.", "The electrons with a U may settle in several states, and this is the lowest that a search found in this cell."]}, "run_times": {"this_property": ["Our DFT code, r²SCAN+U single point with density of states (14 atoms, 135 k-points, 1,254-point k-mesh for the density of states, spin-polarised): 45 s on 16 vCPUs (AMD EPYC)."]}}